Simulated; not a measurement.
{"formula": "CaLaAuGa", "space_group": "F-43m", "property": "Mössbauer parameters", "of": {"nucleus": "197Au"}, "method": {"name": "r²SCAN", "program": "dft", "known_error": "In our tests on ten salts, and no alloy, its splittings missed the measured ones by 0.4 mm/s on average, and by as much where they were small."}, "notes": ["The parameters are for atoms at rest. They are calculated with harder PAW data than usual. Velocities are for the γ ray of 77.3 keV.", "The line was fitted to shifts from −1.47 to +2.45 mm/s, so one outside that range may be further off.", "The values leave out spin–orbit coupling."], "values": {"sites": {"Au": {"isomer_shift_mm_per_s": null, "quadrupole_splitting_mm_per_s": 0}}}, "structure": {"cell": {"a": 7.422}, "sites": [["Ca", "4a", 0, 0, 0], ["La", "4b", 0.5, 0.5, 0.5], ["Au", "4c", 0.25, 0.25, 0.25], ["Ga", "4d", 0.75, 0.75, 0.75]], "relaxed_in": "r²SCAN", "starting_structure": "a calculated one from the Alexandria database"}, "ground_state": {"method": "r²SCAN", "program": "dft", "energy_above_hull_meV_per_atom": 67, "magnetic_order": "none"}, "notes_on_the_results": {"notes": ["At Au the isomer shift comes out as +6.04 mm/s.", "By Löwdin's projections, Au's d orbitals hold 9.63 electrons. These counts move charge from anions to cations, so they compare only between sites with like neighbours, and to about 0.03 electron.", "The isomer shift is against a source in Pt, from the density at the nucleus by a straight line that is fitted to the measured shifts of 12 sites. It misses those by nearly a fifth of their range, so the shift isn't given as a value."]}, "run_times": {"this_property": ["r²SCAN single point with electric field gradients, 2 runs (4 atoms, 800 eV cutoff): 85 s (16×16×16 k-mesh) and 2.0 min (21×21×21 k-mesh) on 4 vCPUs (Intel Xeon).", "r²SCAN single point (4 atoms, 13×13×13 k-mesh): 23 s on 4 vCPUs (Intel Xeon).", "Together these used 15 vCPU-minutes."]}}